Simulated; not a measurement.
{"formula": "BaCr(BO3)2", "space_group": "P-1", "property": "phonon spectrum", "method": {"name": "harmonic phonons by finite displacements in r²SCAN+U", "program": "Our DFT code for the forces and phonopy 4.13 for the interpolation, with our own scripts for the force constants and sums", "known_error": "In our tests of r²SCAN, 11 of 136 crystals with a measured structure had an imaginary mode, and in 7 crystals whose lowest mode was at 20i to 73i cm⁻¹, VASP's lay within 9 cm⁻¹ of it."}, "notes": ["The force constants are from frozen waves at 8 distinct wavevectors, on a superlattice that is at least 9 Å across.", "The zone's boundary is listed only where a wave doubles the cell.", "The dispersion's lines are in the reciprocal axes of the conventional cell, and run from Γ up to the wave that doubles the primitive cell. A point with * is interpolated, which is least sure for the lowest branches, and can make a real mode imaginary. On a superlattice under 10 Å across, a low mode with * can be off by half or more, as one was in our test of HfVGe. Without the LO–TO splitting, its longitudinal modes may be too low at ζ = 0, and any interpolated point is less sure.", "A negative frequency is an imaginary one.", "Wavevectors q are in the reciprocal axes of the conventional cell.", "The remaining notes are on the crystal's structure and ground state.", "r²SCAN+U can choose the wrong magnetic order, or give one to a crystal that really has none.", "With a U, an order of the d orbitals can distort a crystal far more than it really does."], "caution": "Some of these results are doubtful; see the notes after them.", "structure": {"cell": {"a": 4.914, "b": 4.944, "c": 6.217, "alpha": 66.61, "beta": 89.29, "gamma": 60.91}, "sites": [["Ba", "1a", 0, 0, 0], ["Cr", "1f", 0.5, 0, 0.5], ["B", "2i", 0.2275, 0.5378, 0.6877], ["O", "2i", 0.0808, 0.3683, 0.2993], ["O", "2i", 0.3347, 0.7461, 0.6969], ["O", "2i", 0.4476, 0.2169, 0.7109]], "relaxed_in": "r²SCAN+U (U = 1 eV on Cr)", "starting_structure": "a calculated one from the Alexandria database"}, "values": {"has_imaginary_modes": true, "most_imaginary_frequency_cm-1": -128, "most_imaginary_at": "q = (1/2, 1/2, 0)", "highest_frequency_cm-1": 1333, "optical_frequencies_at_gamma_cm-1": [101, 110, 110, 123, 148, 163, 223, 275, 294, 330, 360, 373, 389, 399, 438, 588, 589, 608, 618, 727, 747, 989, 993, 1158, 1162, 1216, 1245], "frequencies_at_zone_boundary_cm-1": {"q = (1/2, 1/2, 0)": [-128, 65, 83, 93, 112, 150, 163, 209, 238, 249, 307, 313, 322, 324, 378, 389, 399, 439, 470, 594, 614, 652, 731, 735, 974, 979, 1177, 1180, 1247, 1254], "q = (1/2, 1/2, 1/2)": [-57, 60, 69, 86, 99, 133, 152, 214, 244, 250, 308, 319, 326, 331, 372, 387, 403, 446, 482, 593, 623, 629, 732, 737, 973, 981, 1178, 1180, 1251, 1256], "q = (0, 0, 1/2)": [32, 52, 77, 81, 87, 117, 121, 132, 161, 237, 296, 297, 309, 347, 372, 374, 401, 478, 585, 592, 604, 624, 744, 759, 990, 993, 1158, 1163, 1212, 1251], "q = (1/2, 0, 0)": [48, 79, 83, 93, 130, 156, 205, 219, 248, 281, 287, 316, 323, 328, 361, 394, 397, 444, 575, 602, 614, 641, 728, 736, 979, 983, 1156, 1170, 1268, 1330], "q = (0, 1/2, 1/2)": [51, 78, 81, 89, 135, 162, 209, 213, 250, 269, 275, 286, 317, 334, 363, 395, 408, 442, 567, 597, 614, 622, 729, 737, 974, 984, 1176, 1180, 1263, 1308], "q = (1/2, 0, 1/2)": [65, 77, 86, 96, 98, 153, 214, 225, 244, 263, 283, 312, 330, 345, 349, 394, 401, 452, 582, 588, 625, 630, 729, 739, 980, 982, 1158, 1172, 1259, 1333], "q = (0, 1/2, 0)": [66, 74, 84, 102, 105, 157, 206, 209, 238, 274, 283, 309, 328, 333, 362, 377, 412, 452, 585, 595, 597, 622, 728, 740, 974, 984, 1170, 1178, 1259, 1317]}, "dispersion_cm-1": {"(ζ, 0, 0)": {"ζ = 0": [0, 0, 0, 101, 110, 110, 123, 148, 163, 223, 275, 294, 330, 360, 373, 389, 399, 438, 588, 589, 608, 618, 727, 747, 989, 993, 1158, 1162, 1216, 1245], "ζ = 1/4*": [33, 64, 78, 96, 108, 132, 174, 182, 214, 244, 269, 298, 333, 353, 368, 387, 403, 441, 582, 595, 615, 626, 728, 741, 977, 990, 1157, 1175, 1242, 1286], "ζ = 1/2": [48, 79, 83, 93, 130, 156, 205, 219, 248, 281, 287, 316, 323, 328, 361, 394, 397, 444, 575, 602, 614, 641, 728, 736, 979, 983, 1156, 1170, 1268, 1330]}, "(0, ζ, 0)": {"ζ = 0": [0, 0, 0, 101, 110, 110, 123, 148, 163, 223, 275, 294, 330, 360, 373, 389, 399, 438, 588, 589, 608, 618, 727, 747, 989, 993, 1158, 1162, 1216, 1245], "ζ = 1/4*": [-45, 60, 69, 91, 121, 138, 165, 179, 204, 251, 276, 285, 324, 346, 379, 387, 402, 449, 578, 595, 607, 622, 726, 746, 969, 995, 1161, 1179, 1238, 1281], "ζ = 1/2": [66, 74, 84, 102, 105, 157, 206, 209, 238, 274, 283, 309, 328, 333, 362, 377, 412, 452, 585, 595, 597, 622, 728, 740, 974, 984, 1170, 1178, 1259, 1317]}, "(0, 0, ζ)": {"ζ = 0": [0, 0, 0, 101, 110, 110, 123, 148, 163, 223, 275, 294, 330, 360, 373, 389, 399, 438, 588, 589, 608, 618, 727, 747, 989, 993, 1158, 1162, 1216, 1245], "ζ = 1/4*": [28, 38, 67, 89, 95, 112, 121, 139, 162, 231, 284, 300, 316, 355, 370, 380, 397, 464, 586, 591, 606, 622, 735, 753, 990, 993, 1158, 1162, 1214, 1248], "ζ = 1/2": [32, 52, 77, 81, 87, 117, 121, 132, 161, 237, 296, 297, 309, 347, 372, 374, 401, 478, 585, 592, 604, 624, 744, 759, 990, 993, 1158, 1163, 1212, 1251]}}, "density_of_states": {"bin_width_cm-1": 100, "percent_of_modes": [12, 12, 14, 16, 6, 6, 7, 7, 0, 7, 0, 6, 6, 1], "percent_imaginary": 0.6}, "mean_frequency_cm-1": null, "zero_point_energy_meV_per_atom": null, "vibrational_entropy_J_per_K_mol_atoms": null, "isochoric_heat_capacity_J_per_K_mol_atoms": null}, "ground_state": {"method": "r²SCAN+U", "program": "our DFT code", "energy_above_hull_meV_per_atom": 86, "magnetic_order": "ferromagnetic", "kind_of_order_is_decided_in_this_method": false}, "notes_on_the_results": {"notes": ["With so small a gap the electrons are smeared by 0.15 eV, as a metal's are, which can put some of them across it.", "The band gap in r²SCAN+U is too small for Born charges, so the LO–TO splitting is left out near Γ, and the top of each band of modes may be too low. So may the highest frequency, and any gap between the bands may be too wide or not be real.", "There are imaginary modes at 2 of the 8 wavevectors that were calculated. The lowest calculated mode is 128i cm⁻¹ at q = (1/2, 1/2, 0). It has 82% of its kinetic energy on O and 14% on Ba. O moves furthest. So the crystal would distort at 0 K, unless zero-point motion prevents it. Heat can make such a structure stable, which harmonic phonons can't show.", "The sums over the modes don't count as values, since they need every mode to be real. With every imaginary mode, which is 0.6% of all, taken as a real one of the same size, the sums over the zone give a mean frequency of 499 cm⁻¹, a zero-point energy of 92.8 meV per atom, and at 298 K an entropy of 17.8 and a heat capacity of 16.2 J/(K·mol of atoms). The lowest gap in the spectrum runs from 652 to 724 cm⁻¹.", "The forces are those of its calculated ferromagnetic order at 0 K.", "Its d or f orbitals are ordered, and how its modes split depends on which of their states the search found.", "The remaining notes are on the crystal's structure and ground state.", "The crystal's relaxation began in space group R-3 with 10 atoms in the primitive cell, and didn't keep that symmetry.", "The magnetic order is undecided, since the lowest states are too close to rank with confidence.", "The gap depends on the order: in r²SCAN+U and on the same k-points, another state, with opposed spins and no net moment, has a gap that is 0.11 eV wider.", "In our tests on oxides of tetravalent or pentavalent Cr, so narrow a gap in r²SCAN with a U was typically a quarter of HSE06's. So it may be several times too narrow, though the only one that we could set against measurement was too wide."]}, "run_times": {"this_property": ["Our DFT code, r²SCAN+U single point, 153 runs (spin-polarised): from 26 s to 2.6 min (both of those: 10 atoms, 640 k-points) on 16 vCPUs, summing to 3.1 h.", "phonopy, phonon spectrum and thermal properties from given force constants (10 atoms): 2 s on 4 vCPUs (Intel Xeon).", "phonopy, phonon density of states from given force constants (10 atoms): 2 s on 4 vCPUs (Intel Xeon).", "phonopy, phonon dispersion from given force constants (10 atoms): 1 s on 4 vCPUs (Intel Xeon).", "Together these used 49 vCPU-hours."]}}